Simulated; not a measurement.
{"formula": "Si", "space_group": "Fd-3m", "property": "point defect", "of": {"defect": "As on Si's site"}, "method": {"name": "r²SCAN supercell at one k-point, searched from several starting structures in PBEsol, corrected for its size, and set against HSE06's band edges, with the energies of the states that are stable or nearly so from a larger supercell of 128 atoms", "program": "VASP 6.6.1, with our DFT code for the band edges and the permittivity, and pydefect 0.10.1 for the correction", "known_error": "Twenty donors' levels were 0.15 eV from measured ones on average, but the seven deeper than 0.1 eV were 0.4 off and the worst 1.4; formation energies were 0.5 eV off for Schottky and Frenkel pairs, nearly all in halides, and a like calculation of neutral oxygen vacancies was 0.8 eV off; those tests had no larger supercell."}, "notes": ["Charges from +1 to −1 were calculated, in a supercell of 54 atoms whose images lie 11.5 Å apart. There, at one mean-value k-point, away from Γ, VASP relaxed eight defect structures with PBEsol, and then, with r²SCAN, the best at each charge that the defect held. A relaxation stops, often at its first step in the second functional, once it is predicted to gain under 4 meV more in the first or 8 meV in the second, and that gain is counted. One that runs out of steps may have up to 50 meV left. The size correction (after Kumagai and Oba) uses a static permittivity of 11.7.", "A DX centre isn't ruled out, since the search has missed that deep state of charge −1 in other such donors. Only the nearest neighbours are listed, so longer bonds may be left out."], "caution": "Some of these results are doubtful; see the notes after them.", "structure": {"origin_choice": 2, "cell": {"a": 5.444}, "sites": [["Si", "8a", 0.125, 0.125, 0.125]], "relaxed_in": "r²SCAN", "starting_structure": "a measured one from the Crystallography Open Database"}, "values": {"host_band_gap_eV": 1.15, "stable_charges": [1, 0], "further_charges_may_be_stable": true, "transition_levels": [{"charges": "+1/0", "above_valence_band_eV": 1.12, "below_conduction_band_eV": 0.03, "kind": "shallow donor"}], "formation_energy_with_fermi_level_at_valence_band_top_eV": {"+1": -0.24, "0": 0.88}, "formation_energy_with_fermi_level_in_mid_gap_eV": 0.33, "growth_for_these_energies": {"favours_the_defect": "most", "chemical_potentials_from_elements_at_0_K_eV": {"As": -0.25, "Si": 0.0}, "in_equilibrium_with": ["solid SiAs (structure by analogy)"]}}, "measured": ["Measured on Si (Fd-3m): defect level below the conduction band 0.054 eV (for As, shallow donor).", "Measured on Si (Fd-3m): defect level below the conduction band 53.7 meV (for As, donor, substitutional).", "Measured on Si (Fd-3m): defect level below the conduction band 53.7 meV (for As, donor, ground state).", "Measured on Si (Fd-3m): defect level below the conduction band 53.77 meV, or 0.05377 eV (for As, donor, substitutional, ground state 1s(A1), infrared absorption).", "Measured on Si (Fd-3m): defect level below the conduction band 0.05 eV (for As, 298 K, donor).", "Measured on Si (Fd-3m): defect level below the conduction band 0.056 eV (for As, donor)."], "ground_state": {"method": "r²SCAN", "program": "our DFT code", "energy_above_hull_meV_per_atom": 0, "magnetic_order": "none"}, "notes_on_the_results": {"notes": ["Aligned by the mean electrostatic potential, HSE06's valence-band top lies 0.27 eV below r²SCAN's, and its conduction-band bottom 0.09 eV above r²SCAN's, whose gap is 0.79 eV with the supercell's settings. Unless it is said below, a deep level stays put while those edges move, so its depth changes by that edge's shift.", "With r²SCAN, VASP also relaxed the states that are stable or nearly so in a larger supercell, of 128 atoms whose images lie 15.4 Å apart, and corrected them likewise. That changed their energies by 0.00 eV at +1 and −0.05 eV at 0. The results include those changes, while the structures and any other state's energy are the first cell's. Counting from the valence-band top, the first cell alone gave (+1/0) shallow, about 0.028 eV from the conduction-band bottom by a hydrogen-like model.", "The level (+1/0) is shallow: no deeper state of its electron was found by a search that began in PBEsol, and a hydrogen-like model with a calculated band mass of 0.28 free-electron masses binds it by roughly 0.028 eV.", "At a charge of +1, it has 4 Si at 2.43 Å, where Si had 4 Si at 2.36 Å.", "With the Fermi level at the valence-band top, the formation energy is 2.57 eV at a charge of −1. By these runs that charge is never stable, and in a larger cell the defect may not keep it.", "With the Fermi level less than 0.24 eV above the valence-band top its energy is below zero, so it would form until it had pushed the Fermi level back.", "The remaining notes are on the crystal's structure and ground state.", "At its size, the gap in r²SCAN is typically 20 to 40% too narrow, by our tests, and can be under half the real one."]}, "run_times": {"this_property": ["Our DFT code, r²SCAN single point (2 atoms, 6×6×6 k-mesh): 5 s on 4 vCPUs (Intel Xeon).", "Our DFT code, HSE06 single point with band energies (2 atoms, 7×7×7 k-mesh, bands at 3 k-points): 4 s on 16 vCPUs (Intel Xeon).", "Our DFT code, r²SCAN single point with band energies (2 atoms, 432 k-points, bands at 4 k-points): 5 s on 4 vCPUs (Intel Xeon).", "Our DFT code, r²SCAN DFPT Γ-point phonons, permittivity and Born charges with their ground state (2 atoms, 7×7×7 k-mesh, 12×12×12 k-mesh for the density and further k-points of its own for the field's response): 14 s on 4 vCPUs (Intel Xeon).", "pydefect, finite-size charge corrections, 9 runs: 3 s each on 4 vCPUs (Intel Xeon), summing to 27 s.", "Its runs, timed or not, include those on the perfect crystal, and any on an element, but not those behind its hull of competing phases."]}}